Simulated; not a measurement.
{"material": "amorphous Sb₃₉Se₂₈S₁₉Te₁₄", "nominal_atomic_percent": {"S": 19.0, "Sb": 39.0, "Se": 28.0, "Te": 14.0}, "how_its_cells_were_made": "A learned potential (a NEP) cooled 6 melts of about 100 atoms (starting temperature 1200 K) at 0.7 to 2.1 K/ps, under 0.3 GPa, and another, PET-MAD, annealed them. VASP, in r²SCAN+rVV10 without spin, then relaxed each glass's atoms and volume at 0 K. The melts were cooled under a load, which was chosen to bring six trial glasses near their measured densities. So fast a quench leaves more disorder than a real glass has, and the composition may really crystallise or unmix.", "cell": "Number 6 of 6. One cell's values scatter about the glass's.", "atoms_in_the_cell": {"S": 19, "Sb": 40, "Se": 28, "Te": 14}, "structure": {"method": "A learned potential's quench, last relaxed in r²SCAN+rVV10 by our DFT code.", "cubic_cell_side_angstrom": 14.712, "positions_angstrom": {"S": [[1.24, 4.79, 12.29], [11.6, 12.32, 5.95], [3.11, 11.89, 14.63], [1.0, 2.47, 4.76], [7.18, 13.14, 7.0], [11.52, 3.7, 1.35], [13.46, 5.66, 4.6], [10.7, 9.86, 3.68], [12.72, 12.0, 12.2], [9.02, 10.03, 6.93], [5.7, 8.81, 7.75], [3.11, 6.31, 7.96], [0.06, 1.5, 10.76], [3.68, 0.02, 7.95], [13.48, 10.96, 8.58], [11.75, 0.48, 14.08], [0.42, 2.98, 1.21], [5.65, 10.88, 12.74], [9.98, 13.23, 2.83]], "Sb": [[4.7, 4.46, 7.62], [0.33, 11.72, 12.88], [7.57, 9.15, 13.07], [9.81, 0.09, 12.63], [10.85, 1.24, 1.56], [13.71, 3.0, 3.29], [6.22, 3.08, 13.27], [1.01, 9.99, 9.0], [5.67, 0.9, 2.68], [0.79, 1.9, 8.45], [12.08, 12.11, 3.53], [13.29, 3.72, 14.37], [1.83, 5.65, 14.55], [7.78, 11.4, 3.84], [0.73, 5.41, 6.16], [5.59, 12.32, 14.69], [11.86, 2.99, 9.99], [7.32, 5.76, 0.79], [1.83, 2.37, 12.4], [2.7, 3.48, 3.3], [11.55, 5.35, 6.15], [7.33, 12.32, 9.35], [11.93, 9.51, 12.5], [11.3, 9.86, 6.12], [9.83, 12.25, 0.45], [8.07, 2.13, 9.72], [2.12, 13.8, 1.12], [4.18, 7.75, 6.01], [8.09, 7.72, 6.46], [12.37, 8.14, 2.37], [13.68, 13.24, 9.52], [4.64, 8.24, 0.82], [4.24, 12.48, 7.02], [1.17, 10.05, 1.76], [9.72, 6.2, 11.31], [4.06, 14.42, 10.37], [13.69, 6.82, 9.94], [8.17, 3.27, 4.7], [5.23, 7.63, 9.86], [8.97, 0.09, 6.6]], "Se": [[7.97, 10.58, 1.29], [1.07, 12.29, 3.0], [3.98, 2.84, 14.67], [4.53, 2.15, 4.67], [7.62, 3.18, 0.84], [6.7, 14.38, 10.83], [7.6, 8.57, 10.51], [4.76, 11.63, 9.46], [13.53, 3.69, 8.1], [0.21, 14.01, 14.08], [7.2, 2.05, 6.82], [14.5, 14.5, 7.36], [14.7, 8.57, 11.49], [9.88, 6.67, 4.67], [8.09, 0.9, 3.61], [4.87, 5.87, 1.83], [6.48, 5.73, 13.05], [8.15, 14.29, 14.58], [12.06, 4.97, 11.74], [2.74, 7.97, 13.77], [2.29, 5.98, 4.15], [9.84, 0.31, 9.07], [5.81, 5.68, 5.58], [9.22, 2.55, 12.14], [6.4, 5.35, 9.39], [1.31, 12.56, 10.5], [14.45, 8.93, 3.68], [3.43, 9.3, 2.85]], "Te": [[13.22, 0.22, 2.8], [12.6, 10.31, 0.57], [6.66, 8.71, 4.19], [9.71, 4.29, 8.7], [3.93, 2.66, 10.54], [10.89, 2.7, 5.19], [4.37, 0.41, 13.79], [11.12, 8.08, 9.64], [10.11, 7.38, 13.91], [5.26, 12.8, 3.39], [13.82, 6.53, 14.71], [2.04, 10.87, 6.43], [14.43, 7.94, 7.22], [9.44, 11.08, 12.26]]}}, "density": {"method": "The volume that VASP's r²SCAN+rVV10 gave after the learned potential's quench.", "known_error": "It was about 4% under the measured density in 32 chalcogenide glasses and films.", "g_per_cm3": 4.94}, "thermal_conductivity": {"method": "Calculated by the harmonic theory of Allen and Feldman, in r²SCAN+rVV10 without spin, by our plane-wave PAW DFT code. That relaxed the cell's atoms again at its volume, to 0.003 eV/Å, and found its force constants by perturbation theory, at 300 eV and Γ. They were interpolated to 4×4×4 wavevectors, with the long-ranged forces of the Born charges. A mode's diffusivity sums its couplings to the others by the heat flux, and we gave that sum's delta function a Gaussian's standard deviation of 0.35 meV, which is four spacings of the lower half of the modes. The modes have Bose–Einstein statistics, and the structure is frozen at every temperature. Anharmonicity, the long free paths of sound waves, any electrons' heat and a film's interfaces are left out.", "known_error": "It usually reads low, and it failed its check on changes. For about 35 chalcogenide glasses and films at room temperature, it gave a median of about 0.75 of the measured value, and 0.6 to 1.15 for eight in ten. Most bulk selenides read about 0.7, as did Ge₂Sb₂Te₅, the best-measured film, while one laboratory's films and two Te-rich glasses mostly read high. It followed the changes among bulk Ge–Ga–Se glasses, but among like tellurides it did worse than assuming none. Other temperatures are unchecked, and many such glasses soften or crystallise below 600 K.", "at_300_k_w_per_m_k": 0.16, "along_x_y_and_z_at_300_k_w_per_m_k": [0.174, 0.165, 0.143], "by_temperature_w_per_m_k": {"100 K": 0.144, "150 K": 0.153, "200 K": 0.157, "250 K": 0.159, "300 K": 0.16, "400 K": 0.162, "500 K": 0.162, "600 K": 0.162}}, "notes_on_the_results": {"remarks": ["3 of the 6 melts showed Bragg peaks at first, and ended amorphous only when cooled again, faster."]}, "run_times": ["r²SCAN+rVV10 relaxation, perturbation theory with a field and Allen–Feldman sums in our DFT code (101 atoms): 1,134 s on 16 vCPUs (AMD EPYC)."]}